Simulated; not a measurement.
{"formula": "SnNb2O6", "space_group": "C2/c", "property": "shifts of the vibrations at Γ with pressure", "method": {"name": "harmonic modes at Γ, from force constants by perturbation theory in r²SCAN, in cells with 2% less and more volume, with the shape and atoms relaxed", "program": "The DFT code, with our own scripts for the modes and their slopes", "known_error": "In our tests on 14 insulators without moments, half of 62 measured slopes, all under 10 cm⁻¹ per GPa, were met within 0.4, and nine in ten within 1.1."}, "notes": ["A Grüneisen parameter is −d ln ν/d ln V, and a slope is that times the frequency over the bulk modulus, both at zero pressure and 0 K.", "Under 50 cm⁻¹ neither a Grüneisen parameter nor a slope counts as a value, since a small error in the forces can change them much.", "In our tests, two codes' Grüneisen parameters differed by up to 0.15 for lines above 170 cm⁻¹, and mostly by up to 0.4 for those from 90 to 150, and none under 90 was compared. For a line near 90 cm⁻¹ that pressure softens fast, they were −5.9 and −4.4.", "Polar modes are taken at their transverse frequencies.", "The cell's angles change too, so the axes' changes needn't add up to the volume's.", "The values leave out spin–orbit coupling.", "The remaining notes are on the crystal's structure and ground state.", "The gap in r²SCAN is typically 20 to 30% too narrow, by our tests."], "structure": {"cell": {"a": 17.168, "b": 4.892, "c": 5.586, "beta": 91.4}, "sites": [["Sn", "4e", 0, 0.2273, 0.25], ["Nb", "8f", 0.1699, 0.2407, 0.6749], ["O", "8f", 0.0729, 0.0804, 0.5931], ["O", "8f", 0.1435, 0.4605, 0.9267], ["O", "8f", 0.2192, 0.0607, 0.3508]], "relaxed_in": "r²SCAN", "starting_structure": "a measured one from the Crystallography Open Database"}, "values": {"highest_mode_slope_cm-1_per_GPa": 3.6, "highest_mode_gruneisen_parameter": 0.43, "least_gruneisen_parameter_of_modes_from_50_cm-1": -0.97, "modes": [{"frequency_cm-1": 49, "symmetry": "Bu", "allowed_in": "infrared", "gruneisen_parameter": null, "slope_cm-1_per_GPa": null, "kinetic_energy_and_motion": "Sn 64%, O 27%"}, {"frequency_cm-1": 79, "symmetry": "Bg", "allowed_in": "Raman", "gruneisen_parameter": 3.6, "slope_cm-1_per_GPa": 2.7, "kinetic_energy_and_motion": "Sn 99%"}, {"frequency_cm-1": 88, "symmetry": "Bu", "allowed_in": "infrared", "gruneisen_parameter": 1.5, "slope_cm-1_per_GPa": 1.3, "kinetic_energy_and_motion": "Sn 49%, O 32%, Nb 19%"}, {"frequency_cm-1": 101, "symmetry": "Bg", "allowed_in": "Raman", "gruneisen_parameter": 1.1, "slope_cm-1_per_GPa": 1.0, "kinetic_energy_and_motion": "Sn 73%, Nb 21%"}, {"frequency_cm-1": 102, "symmetry": "Ag", "allowed_in": "Raman", "gruneisen_parameter": 0.0, "slope_cm-1_per_GPa": 0.0, "kinetic_energy_and_motion": "Nb 61%, O 34%"}, {"frequency_cm-1": 119, "symmetry": "Au", "allowed_in": "infrared", "gruneisen_parameter": 0.6, "slope_cm-1_per_GPa": 0.6, "kinetic_energy_and_motion": "Sn 60%, Nb 28%"}, {"frequency_cm-1": 132, "symmetry": "Bg", "allowed_in": "Raman", "gruneisen_parameter": 0.3, "slope_cm-1_per_GPa": 0.3, "kinetic_energy_and_motion": "Nb 88%"}, {"frequency_cm-1": 138, "symmetry": "Ag", "allowed_in": "Raman", "gruneisen_parameter": 0.2, "slope_cm-1_per_GPa": 0.3, "kinetic_energy_and_motion": "Sn 56%, Nb 29%, O 15%"}, {"frequency_cm-1": 161, "symmetry": "Ag", "allowed_in": "Raman", "gruneisen_parameter": 0.2, "slope_cm-1_per_GPa": 0.3, "kinetic_energy_and_motion": "O 64%, Nb 18%, Sn 18%"}, {"frequency_cm-1": 174, "symmetry": "Au", "allowed_in": "infrared", "gruneisen_parameter": -0.21, "slope_cm-1_per_GPa": -0.3, "kinetic_energy_and_motion": "Nb 73%, O 26%"}, {"frequency_cm-1": 184, "symmetry": "Bg", "allowed_in": "Raman", "gruneisen_parameter": 0.71, "slope_cm-1_per_GPa": 1.2, "kinetic_energy_and_motion": "Nb 44%, O 43%"}, {"frequency_cm-1": 191, "symmetry": "Bu", "allowed_in": "infrared", "gruneisen_parameter": -0.97, "slope_cm-1_per_GPa": -1.7, "kinetic_energy_and_motion": "O 90%"}, {"frequency_cm-1": 199, "symmetry": "Au", "allowed_in": "infrared", "gruneisen_parameter": -0.83, "slope_cm-1_per_GPa": -1.6, "kinetic_energy_and_motion": "O 75%, Nb 25%"}, {"frequency_cm-1": 203, "symmetry": "Ag", "allowed_in": "Raman", "gruneisen_parameter": -0.32, "slope_cm-1_per_GPa": -0.6, "kinetic_energy_and_motion": "O 51%, Nb 44%"}, {"frequency_cm-1": 213, "symmetry": "Bu", "allowed_in": "infrared", "gruneisen_parameter": 0.46, "slope_cm-1_per_GPa": 0.9, "kinetic_energy_and_motion": "O 87%"}, {"frequency_cm-1": 218, "symmetry": "Bg", "allowed_in": "Raman", "gruneisen_parameter": 0.38, "slope_cm-1_per_GPa": 0.8, "kinetic_energy_and_motion": "O 78%"}, {"frequency_cm-1": 222, "symmetry": "Ag", "allowed_in": "Raman", "gruneisen_parameter": 0.7, "slope_cm-1_per_GPa": 1.4, "kinetic_energy_and_motion": "O 76%, Nb 20%"}, {"frequency_cm-1": 246, "symmetry": "Ag", "allowed_in": "Raman", "gruneisen_parameter": 1.28, "slope_cm-1_per_GPa": 2.9, "kinetic_energy_and_motion": "Nb 68%, O 23%"}, {"frequency_cm-1": 252, "symmetry": "Bg", "allowed_in": "Raman", "gruneisen_parameter": 0.21, "slope_cm-1_per_GPa": 0.5, "kinetic_energy_and_motion": "O 79%, Nb 18%"}, {"frequency_cm-1": 258, "symmetry": "Bu", "allowed_in": "infrared", "gruneisen_parameter": 0.04, "slope_cm-1_per_GPa": 0.1, "kinetic_energy_and_motion": "O 60%, Nb 32%"}, {"frequency_cm-1": 268, "symmetry": "Bg", "allowed_in": "Raman", "gruneisen_parameter": 0.33, "slope_cm-1_per_GPa": 0.8, "kinetic_energy_and_motion": "O 57%, Nb 43%"}, {"frequency_cm-1": 270, "symmetry": "Au", "allowed_in": "infrared", "gruneisen_parameter": -0.15, "slope_cm-1_per_GPa": -0.4, "kinetic_energy_and_motion": "O 63%, Nb 36%"}, {"frequency_cm-1": 272, "symmetry": "Bu", "allowed_in": "infrared", "gruneisen_parameter": 0.13, "slope_cm-1_per_GPa": 0.3, "kinetic_energy_and_motion": "O 78%, Nb 20%"}, {"frequency_cm-1": 300, "symmetry": "Au", "allowed_in": "infrared", "gruneisen_parameter": 0.8, "slope_cm-1_per_GPa": 2.2, "kinetic_energy_and_motion": "O 80%, Nb 18%"}, {"frequency_cm-1": 302, "symmetry": "Ag", "allowed_in": "Raman", "gruneisen_parameter": -0.31, "slope_cm-1_per_GPa": -0.9, "kinetic_energy_and_motion": "O 93%"}, {"frequency_cm-1": 313, "symmetry": "Au", "allowed_in": "infrared", "gruneisen_parameter": 0.31, "slope_cm-1_per_GPa": 0.9, "kinetic_energy_and_motion": "O 68%, Nb 29%"}, {"frequency_cm-1": 314, "symmetry": "Bu", "allowed_in": "infrared", "gruneisen_parameter": 1.38, "slope_cm-1_per_GPa": 4.0, "kinetic_energy_and_motion": "Nb 50%, O 49%"}, {"frequency_cm-1": 333, "symmetry": "Bg", "allowed_in": "Raman", "gruneisen_parameter": 1.19, "slope_cm-1_per_GPa": 3.7, "kinetic_energy_and_motion": "O 90%"}, {"frequency_cm-1": 346, "symmetry": "Bu", "allowed_in": "infrared", "gruneisen_parameter": 0.33, "slope_cm-1_per_GPa": 1.1, "kinetic_energy_and_motion": "O 64%, Nb 29%"}, {"frequency_cm-1": 352, "symmetry": "Ag", "allowed_in": "Raman", "gruneisen_parameter": 0.97, "slope_cm-1_per_GPa": 3.2, "kinetic_energy_and_motion": "O 90%"}, {"frequency_cm-1": 370, "symmetry": "Ag", "allowed_in": "Raman", "gruneisen_parameter": 0.38, "slope_cm-1_per_GPa": 1.3, "kinetic_energy_and_motion": "O 85%, Nb 15%"}, {"frequency_cm-1": 376, "symmetry": "Bg", "allowed_in": "Raman", "gruneisen_parameter": 0.94, "slope_cm-1_per_GPa": 3.3, "kinetic_energy_and_motion": "O 62%, Nb 38%"}, {"frequency_cm-1": 397, "symmetry": "Au", "allowed_in": "infrared", "gruneisen_parameter": 0.71, "slope_cm-1_per_GPa": 2.6, "kinetic_energy_and_motion": "O 91%"}, {"frequency_cm-1": 417, "symmetry": "Bg", "allowed_in": "Raman", "gruneisen_parameter": 0.27, "slope_cm-1_per_GPa": 1.1, "kinetic_energy_and_motion": "O 99%"}, {"frequency_cm-1": 421, "symmetry": "Ag", "allowed_in": "Raman", "gruneisen_parameter": 1.05, "slope_cm-1_per_GPa": 4.2, "kinetic_energy_and_motion": "O 98%; stretches Nb–O"}, {"frequency_cm-1": 437, "symmetry": "Au", "allowed_in": "infrared", "gruneisen_parameter": 1.08, "slope_cm-1_per_GPa": 4.4, "kinetic_energy_and_motion": "O 97%; stretches Nb–O"}, {"frequency_cm-1": 439, "symmetry": "Bu", "allowed_in": "infrared", "gruneisen_parameter": 0.64, "slope_cm-1_per_GPa": 2.6, "kinetic_energy_and_motion": "O 93%; stretches Nb–O"}, {"frequency_cm-1": 444, "symmetry": "Au", "allowed_in": "infrared", "gruneisen_parameter": 0.67, "slope_cm-1_per_GPa": 2.8, "kinetic_energy_and_motion": "O 86%"}, {"frequency_cm-1": 450, "symmetry": "Bg", "allowed_in": "Raman", "gruneisen_parameter": 1.06, "slope_cm-1_per_GPa": 4.5, "kinetic_energy_and_motion": "O 92%; stretches Nb–O"}, {"frequency_cm-1": 461, "symmetry": "Au", "allowed_in": "infrared", "gruneisen_parameter": 1.24, "slope_cm-1_per_GPa": 5.3, "kinetic_energy_and_motion": "O 97%; stretches Nb–O"}, {"frequency_cm-1": 499, "symmetry": "Bu", "allowed_in": "infrared", "gruneisen_parameter": 1.39, "slope_cm-1_per_GPa": 6.5, "kinetic_energy_and_motion": "O 86%; stretches Nb–O"}, {"frequency_cm-1": 549, "symmetry": "Bg", "allowed_in": "Raman", "gruneisen_parameter": 1.37, "slope_cm-1_per_GPa": 7.0, "kinetic_energy_and_motion": "O 97%; stretches Nb–O"}, {"frequency_cm-1": 565, "symmetry": "Ag", "allowed_in": "Raman", "gruneisen_parameter": 1.01, "slope_cm-1_per_GPa": 5.3, "kinetic_energy_and_motion": "O 95%; stretches Nb–O"}, {"frequency_cm-1": 605, "symmetry": "Bg", "allowed_in": "Raman", "gruneisen_parameter": 1.38, "slope_cm-1_per_GPa": 7.8, "kinetic_energy_and_motion": "O 88%; stretches Nb–O"}, {"frequency_cm-1": 611, "symmetry": "Au", "allowed_in": "infrared", "gruneisen_parameter": 1.03, "slope_cm-1_per_GPa": 5.9, "kinetic_energy_and_motion": "O 83%, Nb 17%; stretches Nb–O"}, {"frequency_cm-1": 669, "symmetry": "Ag", "allowed_in": "Raman", "gruneisen_parameter": 0.44, "slope_cm-1_per_GPa": 2.8, "kinetic_energy_and_motion": "O 87%; stretches Nb–O"}, {"frequency_cm-1": 674, "symmetry": "Bu", "allowed_in": "infrared", "gruneisen_parameter": 0.2, "slope_cm-1_per_GPa": 1.3, "kinetic_energy_and_motion": "O 90%; stretches Nb–O"}, {"frequency_cm-1": 722, "symmetry": "Bu", "allowed_in": "infrared", "gruneisen_parameter": 0.68, "slope_cm-1_per_GPa": 4.6, "kinetic_energy_and_motion": "O 95%; stretches Nb–O"}, {"frequency_cm-1": 782, "symmetry": "Ag", "allowed_in": "Raman", "gruneisen_parameter": 0.66, "slope_cm-1_per_GPa": 4.8, "kinetic_energy_and_motion": "O 88%; stretches Nb–O"}, {"frequency_cm-1": 861, "symmetry": "Au", "allowed_in": "infrared", "gruneisen_parameter": 0.4, "slope_cm-1_per_GPa": 3.2, "kinetic_energy_and_motion": "O 98%; stretches Nb–O"}, {"frequency_cm-1": 894, "symmetry": "Bg", "allowed_in": "Raman", "gruneisen_parameter": 0.43, "slope_cm-1_per_GPa": 3.6, "kinetic_energy_and_motion": "O 98%; stretches Nb–O"}], "bulk_modulus_GPa": 107, "percent_change_of_axes_for_1_percent_of_volume": {"a": 0.37, "b": 0.21, "c": 0.43}}, "ground_state": {"method": "r²SCAN", "program": "dft", "energy_above_hull_meV_per_atom": 0, "magnetic_order": "none"}, "notes_on_the_results": {"notes": ["A separate calculation of its harmonic spectrum, by frozen waves, found no imaginary mode at its own wavevectors."]}, "run_times": {"this_property": ["r²SCAN relaxation in a fixed cell, 7 runs (18 atoms, 196 k-points): from 14 s (5 steps) to 38 s (8 steps) on 16 vCPUs (AMD EPYC), summing to 3.2 min.", "r²SCAN DFPT Γ-point phonons with their ground state, 3 runs (18 atoms, 72 k-points): 35 to 60 s each on 16 vCPUs (AMD EPYC), summing to 2.2 min.", "Together these used 88 vCPU-minutes."]}}